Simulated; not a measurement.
{"material": "amorphous SiO₂/largely crystalline HfO₂ with an oxide layer of 75% B and 25% La", "family": "dipole layers between amorphous silica and largely crystalline hafnia", "design": {"dopant": "B", "codopant": "La", "share": 25}, "added_cations_1e14_per_cm2": {"B": 5.44, "La": 1.81}, "method": "Learned potentials made this structure. NEP89 quenched the two films, and PET-MAD relaxed them, and then, with every mass set to 25 u, melted the middle of the stack at 5000 K, held it at 3200 K for 4.5 ps, cooled it to 1400 K in 9 ps and then to 100 K, and relaxed it. r²SCAN at 500 eV (PAW, Γ point, dipole correction) then relaxed it for up to 12 steps, towards 0.12 eV/Å. Atoms tagged 0 stayed where the potentials put them, and those tagged 2 moved as one body. The undoped stacks' and crystalline oxides' values were calculated beforehand in the DFT code, with the same PAW files. A threshold shift is the vacuum step of a blank, which is the same stack with a layer of HfO₂, less this stack's.", "check_against_measurements": "This method missed its check: for six elements, differences between mean shifts were 0.32 V off, where 0.25 was allowed and predicting no change gives 0.44. That supports a large change's direction, and not its size. The other quantities are unchecked.", "limits": "There is no silicon channel, gate metal or fixed charge, and the layer was put at the interface by hand. The potentials have no explicit long-range electrostatics. PET-MAD's energies favour large dipoles more than r²SCAN's do, so it probably exaggerates differences between layers. The slab's free faces can set its gap. The melt's height is fixed by an assumed volume for each oxide, which the added thickness mostly repeats.", "note": "This is one small glass. Its step scatters from glass to glass by 0.6 to 1.2 V, depending on the layer, so only the mean of many is a prediction. A state's shares are as the DFT code divides it among the atoms, and another division would give other shares.", "zero_of_the_shifts": "The blank only adds HfO₂ to HfO₂, which should shift nothing, yet its vacuum step lies 0.26 ± 0.05 V from that of the stack with no layer, for an unknown cause. So the zero of these shifts is unsure by about that much, and those from the blank were mostly more negative than the measured ones.", "threshold_shift_of_all_cells_V": {"mean": -0.348, "standard_error": 0.078, "cells": 126, "mean_from_the_stack_with_no_layer": -0.085}, "r2SCAN": {"vacuum_step_hafnia_less_silica_eV": -2.701, "slab_gap_eV": 2.843, "highest_filled_state_shares": {"O": 0.95, "Si": 0.05, "Hf": 0.0, "B": 0.0, "La": 0.0}, "lowest_empty_state_shares": {"O": 0.39, "Si": 0.0, "Hf": 0.61, "B": 0.0, "La": 0.0}, "threshold_shift_V": 1.934, "largest_force_left_eV_per_angstrom": 0.039, "dopants": {"B": {"effective_coordination_number": 2.82, "oxygen_bond_angstrom": 1.352, "share_of_its_oxygens_on_Si": 0.29, "share_of_its_oxygens_on_Hf": 0.36}, "La": {"effective_coordination_number": 4.67, "oxygen_bond_angstrom": 2.375, "share_of_its_oxygens_on_Si": 0.67, "share_of_its_oxygens_on_Hf": 0.11}}, "Si_O_Si_bridges": 44, "oxygens_on_one_Si": 9, "O_O_bonds": 0}, "structure_from_the_learned_potentials": {"cell_angstrom": [10.5, 10.5, 29.0], "elements": "O Si Si O O Si Si O O Si O O O O O O Si Si O O O O O Si O O O O O Si O O Si Si Si O O O O O Si O Si O O Si O Si O O O O O O Si Si Si O Si O Si O O O O O Si Si Si O O O O O Hf O O O O O Hf O Hf O Hf O O O O Hf O O O O O Hf O Hf Hf O Hf O O Hf Hf O O O O Hf O O Hf O O Hf Hf O Hf Hf O Hf Hf O O O Hf O O O O Hf O Hf O O Hf Hf O O O O O O O O B O La O O B O O B B O O O B B O La O", "tags": "10001001011011011111001100001111101001110010110010011001110010110010011122221221212122121122222112222121121211221221121211111121211221122211111111111111111111111111", "positions_angstrom": [[9.769, 2.959, 13.021], [0.858, 0.258, 6.609], [0.683, 7.931, 6.261], [0.767, 7.976, 7.891], [6.614, 2.552, 12.666], [5.648, 7.048, 6.515], [1.409, 3.101, 6.674], [4.714, 6.066, 13.168], [6.904, 7.275, 5.463], [3.238, 0.53, 11.174], [0.504, 8.251, 12.036], [8.52, 2.298, 8.136], [4.24, 1.658, 11.905], [6.343, 0.089, 11.954], [2.857, 6.079, 7.981], [2.326, 1.558, 10.316], [3.06, 6.372, 13.526], [5.826, 1.642, 11.609], [8.562, 7.682, 11.327], [2.161, 8.98, 9.928], [10.346, 3.455, 6.416], [1.143, 9.414, 5.727], [2.491, 9.949, 12.079], [9.675, 8.88, 11.384], [4.306, 6.373, 5.86], [8.108, 4.556, 6.915], [7.948, 8.412, 7.548], [8.141, 2.042, 5.663], [9.135, 10.08, 12.28], [7.617, 2.59, 9.477], [9.174, 5.06, 11.57], [1.887, 6.68, 10.49], [5.252, 6.608, 11.648], [8.178, 8.204, 5.927], [5.712, 9.52, 10.873], [1.36, 10.481, 8.132], [1.685, 6.778, 5.733], [0.633, 3.474, 10.724], [6.628, 9.293, 9.574], [3.004, 7.568, 12.483], [8.206, 0.493, 6.217], [6.148, 6.028, 7.664], [9.737, 3.554, 11.473], [6.993, 0.261, 7.312], [8.56, 3.351, 17.712], [2.007, 8.305, 11.423], [1.627, 2.932, 8.261], [8.802, 3.104, 6.74], [10.04, 9.346, 9.85], [5.395, 8.51, 7.245], [6.852, 3.969, 9.166], [8.675, 2.617, 10.703], [4.453, 6.274, 10.294], [9.749, 0.4, 6.731], [2.838, 5.842, 6.387], [1.919, 3.038, 9.833], [8.201, 6.182, 10.927], [6.716, 5.837, 11.612], [6.639, 9.308, 7.98], [1.596, 1.596, 6.041], [8.747, 2.679, 16.235], [2.412, 4.269, 6.101], [4.383, 10.215, 10.3], [6.361, 1.739, 10.056], [9.667, 7.594, 5.738], [8.064, 9.692, 5.222], [2.968, 5.87, 9.646], [0.899, 9.18, 8.982], [7.376, 5.182, 8.232], [8.242, 6.054, 9.299], [9.255, 1.156, 16.52], [2.969, 4.254, 9.963], [4.688, 6.568, 21.967], [4.358, 8.318, 23.778], [3.21, 10.068, 23.352], [7.167, 4.818, 23.731], [0.963, 8.314, 19.962], [9.611, 8.321, 23.775], [7.21, 10.072, 21.772], [4.792, 4.412, 16.214], [0.546, 1.318, 22.245], [9.122, 6.996, 18.893], [5.803, 4.818, 22.253], [8.566, 1.451, 19.661], [3.213, 3.068, 23.349], [1.915, 4.824, 23.728], [0.849, 4.84, 20.16], [7.216, 6.562, 21.77], [6.029, 4.851, 20.092], [7.408, 10.208, 19.648], [4.686, 3.068, 21.959], [4.684, 10.071, 21.967], [9.937, 6.572, 21.962], [1.913, 1.318, 23.718], [9.61, 4.824, 23.778], [2.32, 10.036, 19.627], [3.747, 6.663, 18.102], [8.466, 6.569, 23.355], [5.801, 1.321, 22.256], [9.608, 1.314, 23.773], [8.464, 3.07, 23.36], [6.199, 10.189, 18.076], [1.96, 3.072, 21.765], [1.951, 3.062, 19.696], [4.95, 4.98, 18.174], [7.216, 3.069, 21.774], [3.302, 1.516, 19.525], [9.936, 3.072, 21.97], [7.457, 2.674, 15.29], [10.101, 1.066, 18.365], [9.93, 10.069, 21.957], [7.169, 8.318, 23.724], [10.01, 4.944, 18.372], [1.96, 10.066, 21.765], [1.965, 6.568, 21.765], [7.334, 3.086, 19.599], [7.433, 6.459, 19.707], [4.355, 1.323, 23.778], [4.898, 8.329, 18.363], [3.212, 6.568, 23.353], [3.306, 4.538, 19.331], [4.808, 1.243, 18.22], [2.34, 6.522, 19.627], [4.009, 2.149, 16.587], [0.108, 6.254, 14.701], [1.007, 10.133, 18.078], [0.551, 4.823, 22.251], [5.131, 8.322, 16.247], [1.917, 8.32, 23.722], [9.402, 5.666, 16.643], [9.053, 9.678, 18.615], [8.464, 10.068, 23.354], [7.166, 1.323, 23.733], [0.018, 8.241, 18.052], [8.286, 5.636, 14.556], [4.357, 4.814, 23.772], [0.55, 8.322, 22.247], [5.798, 8.32, 22.253], [6.357, 8.341, 20.016], [6.046, 1.301, 20.109], [8.566, 4.707, 19.816], [0.829, 1.237, 20.139], [2.394, 6.909, 14.909], [3.504, 8.308, 19.947], [1.033, 6.387, 18.16], [3.716, 3.325, 14.486], [4.139, 3.25, 15.82], [2.42, 4.903, 13.234], [8.027, 0.773, 13.698], [6.546, 9.903, 14.909], [6.271, 6.53, 18.091], [5.837, 9.119, 15.574], [0.587, 3.04, 18.226], [5.853, 3.062, 18.253], [0.082, 3.121, 14.142], [2.526, 3.728, 13.917], [5.569, 8.179, 11.731], [1.425, 2.941, 14.046], [0.645, 8.053, 16.16], [1.04, 7.093, 15.281], [9.401, 5.865, 15.291], [10.015, 3.294, 15.361], [6.493, 4.476, 14.094], [3.705, 9.975, 18.096]]}, "structure_after_r2SCAN": {"cell_angstrom": [10.5, 10.5, 29.0], "elements": "O Si Si O O Si Si O O Si O O O O O O Si Si O O O O O Si O O O O O Si O O Si Si Si O O O O O Si O Si O O Si O Si O O O O O O Si Si Si O Si O Si O O O O O Si Si Si O O O O O Hf O O O O O Hf O Hf O Hf O O O O Hf O O O O O Hf O Hf Hf O Hf O O Hf Hf O O O O Hf O O Hf O O Hf Hf O Hf Hf O Hf Hf O O O Hf O O O O Hf O Hf O O Hf Hf O O O O O O O O B O La O O B O O B B O O O B B O La O", "tags": "10001001011011011111001100001111101001110010110010011001110010110010011122221221212122121122222112222121121211221221121211111121211221122211111111111111111111111111", "positions_angstrom": [[9.939, 2.923, 12.964], [0.858, 0.258, 6.609], [0.683, 7.931, 6.261], [0.767, 7.976, 7.891], [6.676, 2.528, 12.686], [5.648, 7.048, 6.515], [1.409, 3.101, 6.674], [4.925, 6.016, 13.107], [6.904, 7.275, 5.463], [3.297, 0.473, 11.182], [0.591, 8.14, 12.001], [8.52, 2.298, 8.136], [4.297, 1.587, 11.945], [6.423, 0.063, 11.962], [2.857, 6.079, 7.981], [2.437, 1.522, 10.292], [3.293, 6.281, 13.453], [5.878, 1.61, 11.637], [8.642, 7.646, 11.324], [2.175, 8.931, 9.904], [10.346, 3.455, 6.416], [1.143, 9.414, 5.727], [2.543, 9.88, 12.066], [9.775, 8.818, 11.383], [4.306, 6.373, 5.86], [8.108, 4.556, 6.915], [7.948, 8.412, 7.548], [8.141, 2.042, 5.663], [9.296, 10.036, 12.283], [7.638, 2.6, 9.481], [9.313, 5.05, 11.543], [2.009, 6.617, 10.495], [5.404, 6.556, 11.58], [8.178, 8.204, 5.927], [5.795, 9.489, 10.88], [1.36, 10.481, 8.132], [1.685, 6.778, 5.733], [0.744, 3.448, 10.694], [6.694, 9.288, 9.572], [3.121, 7.502, 12.457], [8.206, 0.493, 6.217], [6.148, 6.028, 7.664], [9.85, 3.533, 11.423], [6.993, 0.261, 7.312], [9.092, 3.307, 17.607], [2.094, 8.214, 11.387], [1.627, 2.932, 8.261], [8.802, 3.104, 6.74], [10.059, 9.337, 9.86], [5.395, 8.51, 7.245], [6.852, 3.969, 9.166], [8.726, 2.641, 10.692], [4.57, 6.222, 10.251], [9.749, 0.4, 6.731], [2.838, 5.842, 6.387], [2.02, 2.997, 9.804], [8.329, 6.152, 10.879], [6.858, 5.777, 11.552], [6.639, 9.308, 7.98], [1.596, 1.596, 6.041], [9.208, 2.634, 16.125], [2.412, 4.269, 6.101], [4.445, 10.153, 10.324], [6.402, 1.74, 10.087], [9.667, 7.594, 5.738], [8.064, 9.692, 5.222], [3.067, 5.82, 9.617], [0.899, 9.18, 8.982], [7.376, 5.182, 8.232], [8.316, 6.025, 9.261], [9.745, 1.119, 16.413], [3.089, 4.202, 9.914], [5.36, 6.416, 21.826], [5.03, 8.166, 23.637], [3.881, 9.916, 23.211], [7.839, 4.666, 23.59], [1.592, 8.175, 19.848], [10.283, 8.169, 23.634], [7.881, 9.92, 21.631], [5.236, 4.264, 16.091], [1.218, 1.166, 22.104], [9.754, 6.882, 18.892], [6.474, 4.665, 22.112], [9.182, 1.317, 19.482], [3.884, 2.916, 23.208], [2.586, 4.672, 23.587], [1.48, 4.699, 20.018], [7.887, 6.41, 21.629], [6.646, 4.688, 19.956], [8.011, 10.073, 19.486], [5.357, 2.916, 21.818], [5.356, 9.919, 21.826], [10.609, 6.42, 21.821], [2.585, 1.166, 23.577], [10.282, 4.672, 23.637], [2.931, 9.897, 19.477], [4.355, 6.504, 17.999], [9.137, 6.416, 23.214], [6.472, 1.168, 22.116], [10.28, 1.162, 23.632], [9.136, 2.917, 23.219], [6.802, 10.039, 17.918], [2.632, 2.92, 21.624], [2.554, 2.91, 19.546], [5.543, 4.817, 18.035], [7.888, 2.917, 21.633], [3.918, 1.375, 19.382], [10.608, 2.92, 21.829], [7.872, 2.654, 15.247], [10.707, 0.931, 18.182], [10.602, 9.916, 21.816], [7.841, 8.166, 23.583], [10.602, 4.823, 18.255], [2.632, 9.913, 21.624], [2.636, 6.416, 21.624], [7.949, 2.951, 19.443], [8.037, 6.307, 19.568], [5.026, 1.171, 23.636], [5.498, 8.172, 18.247], [3.884, 6.415, 23.212], [3.914, 4.368, 19.184], [5.401, 1.102, 18.061], [2.941, 6.373, 19.476], [4.49, 2.013, 16.501], [0.426, 6.218, 14.586], [1.61, 9.99, 17.941], [1.223, 4.67, 22.11], [5.635, 8.06, 16.134], [2.589, 8.168, 23.581], [9.89, 5.653, 16.618], [9.644, 9.558, 18.448], [9.136, 9.916, 23.213], [7.838, 1.17, 23.592], [0.574, 8.116, 17.949], [8.587, 5.639, 14.633], [5.029, 4.662, 23.631], [1.222, 8.17, 22.106], [6.47, 8.168, 22.112], [6.979, 8.197, 19.882], [6.673, 1.154, 19.963], [9.186, 4.57, 19.719], [1.449, 1.094, 19.992], [2.733, 6.767, 14.893], [4.121, 8.166, 19.815], [1.636, 6.269, 18.01], [3.929, 3.225, 14.479], [4.516, 3.124, 15.727], [2.684, 4.802, 13.168], [8.204, 0.785, 13.609], [7.037, 9.628, 14.779], [6.876, 6.36, 17.953], [6.334, 8.847, 15.443], [1.163, 2.907, 18.089], [6.446, 2.908, 18.102], [0.379, 3.05, 13.987], [2.788, 3.609, 13.815], [5.698, 8.125, 11.705], [1.694, 2.794, 13.776], [1.01, 7.997, 16.036], [1.384, 7.01, 15.182], [9.767, 5.842, 15.262], [10.439, 3.295, 15.252], [6.829, 4.498, 14.023], [4.313, 9.821, 17.965]]}, "run_times": ["melt and quench of 2 cells with the learned potential PET-MAD, 64 runs (164 atoms): 2,804 to 8,060 s each on 4 vCPUs (AMD EPYC, Intel Xeon).", "r²SCAN relaxation, 128 runs (164 atoms): 140 to 1,223 s each on 16 vCPUs (AMD EPYC, Intel Xeon).", "HSE06 single point, 4 runs (164 atoms): 433 to 554 s each on 16 vCPUs (AMD EPYC)."]}